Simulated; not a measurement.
{"formula": "TlNbWO6", "space_group": "Imma", "property": "relaxed structure and formation energy", "method": {"name": "r²SCAN", "program": "our DFT code", "known_error": "On oxides and halides in our tests, it missed measured formation enthalpies by 0.07 eV per atom and volumes by 1% on average. Its competing phases and elements may have used any of our builds. Put on one zero, their energies agreed within 0.13 meV per atom in nine of ten, but about one magnetic run in fifty ended in another state."}, "notes": ["The values with spin–orbit coupling rest on a further run, with no atom moved. All the others leave it out. In our tests on six compounds, our DFT code and VASP differed by 0.01 eV per atom on average in the coupling's effect on the formation energy.", "The hull is built from a list of measured and predicted phases of these elements, in the same method. Most of those were relaxed by a learned potential and then loosely by DFT, which in a few left the potential's cell as it was.", "In our tests the cohesive energies of 22 transition metals missed by 0.4 eV per atom on average, and a compound carries its elements' errors in proportion.", "Without spin–orbit coupling, which lowers free atoms of Tl, Pb, Bi and Po, the cohesive energy is too high.", "A label such as O1 counts that element's sites, in the structure's order.", "The formation energy is relative to hcp Tl, bcc Nb, bcc W and O₂ molecules.", "In a wide-gap oxide of Ti, V, Nb, Ta, Mo or W, the gap in r²SCAN is typically 0 to 15% below the measured edge of absorption, by our tests.", "With spin–orbit coupling a gap in r²SCAN is usually too narrow, so it needn't be nearer the real one than the gap without."], "caution": "Some of these results are doubtful; see the notes after them.", "values": {"formation_energy_eV_per_atom": -2.345, "energy_above_hull_meV_per_atom": 24, "cohesive_energy_eV_per_atom": 6.07, "band_gap_eV": 3.22, "gap_is_direct": false, "least_direct_gap_eV": 3.35, "density_g_per_cm3": 6.89, "volume_Å3_per_atom": 15.46, "magnetic_order": "none", "formation_energy_with_spin_orbit_eV_per_atom": -2.317, "band_gap_with_spin_orbit_eV": 3.1, "least_direct_gap_with_spin_orbit_eV": 3.3, "dimensions_of_bonding": 3, "is_polar": false, "nearest_neighbours_Å": {"W–O": 1.9, "Nb–O": 1.96, "Tl–O": 2.79}, "neighbours": {"Tl": "5 O (1 at 2.79 and 4 at 3.27 Å) [4 more O at 3.46 Å]", "Nb": "6 O (2 at 1.96 and 4 at 1.98 Å) [NbO₆ octahedron]", "W": "6 O (4 at 1.90 and 2 at 1.92 Å) [WO₆ octahedron]", "O1": "2 W at 1.92 Å (144° apart)", "O2": "2 Nb at 1.96 Å (139° apart) and 1 Tl at 2.79 Å", "O3": "1 W at 1.90 Å, 1 Nb at 1.98 Å (W–O–Nb 142°) and 1 Tl at 3.27 Å"}, "shortest_distances_of_other_pairs_Å": {"W–W": 3.64, "Nb–W": 3.67, "Nb–Nb": 3.68, "Tl–Nb": 3.94}, "lowest_mixture_of_other_formulas": [{"formula": "TlNb5O13", "space_group": "Pbcm", "share_of_atoms": 0.422, "formation_energy_eV_per_atom": -2.757, "structure_is_by_analogy": true}, {"formula": "Tl2W2O7", "space_group": "P2_1/c", "share_of_atoms": 0.367, "formation_energy_eV_per_atom": -1.999, "structure_is_by_analogy": true}, {"formula": "Tl2W4O13", "space_group": "P1", "share_of_atoms": 0.211, "formation_energy_eV_per_atom": -2.138, "structure_is_by_analogy": true}], "energy_above_that_mixture_meV_per_atom": 3}, "structure": {"cell": {"a": 7.285, "b": 7.351, "c": 10.395}, "sites": [["Tl", "4e", 0, 0.25, 0.6651], ["Nb", "4a", 0, 0, 0], ["W", "4c", 0.25, 0.25, 0.25], ["O", "4e", 0, 0.25, 0.3071], ["O", "4e", 0, 0.25, 0.9333], ["O", "16j", 0.1892, 0.067, 0.1282]], "relaxed_in": "r²SCAN", "before_relaxation": {"source": "a calculated one from the Materials Project", "space_group": "Imma", "cell": {"a": 7.402, "b": 7.472, "c": 10.548}, "sites": [["Tl", "4e", 0, 0.25, 0.6263], ["Nb", "4a", 0, 0, 0], ["W", "4c", 0.25, 0.25, 0.25], ["O", "4e", 0, 0.25, 0.3092], ["O", "4e", 0, 0.25, 0.9353], ["O", "16j", 0.1909, 0.0669, 0.1273]]}}, "notes_on_the_results": {"notes": ["DFT reaches this structure both by itself and after a learned potential has taken the relaxation's first steps. No distortion of lower symmetry was looked for, except any that an order of spins or orbitals brings, so the crystal may be unstable against one.", "The crystal's relaxation moved far from the starting structure.", "Through its 5 O, Tl shares corners with 6 Nb and 4 W. Through its 6 O, Nb shares corners with 6 Tl, 2 Nb (Nb–O–Nb 139°) and 4 W. Through its 6 O, W shares corners with 4 Tl, 4 Nb and 2 W (W–O–W 144°).", "The crystal lies 24 meV per atom above another structure of this formula, one from our own calculations in space group Ima2. That structure has a formation energy of −2.369 eV per atom and 15.8 Å³ per atom, and is listed with 18 atoms in its primitive cell. On its own mesh of k-points, that structure's gap is 3.5 eV in r²SCAN.", "No moments survive from a start with parallel spins.", "The band gap is indirect, from a point near k = (0, 0.69, 0) to Γ. The least direct gap lies at a point near k = (0.25, 0, 1). Here k is in the reciprocal axes of the conventional cell."]}, "run_times": {"relaxation_and_ground_state": ["Our DFT code, r²SCAN single point, 2 runs (18 atoms, spin-polarised): 9 s (3×3×3 k-mesh) and 21 s (45 k-points) on 4 vCPUs.", "Our DFT code, r²SCAN relaxation, 4 runs (18 atoms): from 8 s (3×3×3 k-mesh, 3 steps) to 13 s (45 k-points, 6 steps) on 4 vCPUs, summing to 43 s.", "Our DFT code, r²SCAN single point with band energies, 3 runs (18 atoms, 45 k-points): from 14 s (bands at 15 k-points) to 21 s (bands at 55 k-points) on 4 vCPUs, summing to 53 s.", "Our DFT code, r²SCAN single point (18 atoms, 3×3×3 k-mesh): 7 s on 4 vCPUs (Intel Xeon 6975P-C).", "Our DFT code, r²SCAN+SOC single point with band energies (18 atoms, 3×3×3 k-mesh, bands at 13 k-points): 22 s on 4 vCPUs (AMD EPYC 9R45).", "Our DFT code, r²SCAN+SOC single point with band energies (18 atoms, 3×3×3 k-mesh, with a search for the band edges over many further k-points): 8 s on 16 vCPUs (Intel Xeon 6975P-C).", "Together these used 12 vCPU-minutes."]}}